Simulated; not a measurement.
{"film": "IrSi", "face": "IrSi(011)", "precursor": "Ir(acac)3", "co_reactants": ["Si2Cl6", "H2"], "abbreviations": {"Hacac": "acetylacetone (enol), C5H8O2", "acac": "acetylacetonate, C5H7O2"}, "about": "A calculated cycle of thermal atomic layer deposition (ALD), in growth on one face of the film itself, so it says nothing of nucleation on another material. Its values are calculated, and use a measurement only where they say so. The precursor and the process may never have been tried, and volatility wasn't calculated. * marks an adsorbed species, (g) a gas and (s) a solid. Formulas show which atoms are joined, and no multiple bonds.", "caveat": "In rev-vdW-DF2's tests of this slab with Cl, CO and an adatom, a finer k-mesh than the energies' moved an energy of adsorption by up to 0.03 eV (1.6%), and more held layers by 0.07 eV (4.1%), where the percentages are of those energies' mean size.", "series": ["Thermal ALD on IrSi(011) with Si2Cl6 and then H2, in which the metal's precursor changes", "Thermal ALD on IrSi(011) from Ir(acac)3, in which the co-reactant changes", "Thermal ALD from Ir(acac)3 and Si2Cl6 and then H2, in which the film or its face changes"], "conditions": "Ir(acac)3 at 10 Pa for 2 s, then Si2Cl6 at 100 Pa for 10 s, then H2 at 100 Pa for 10 s, each followed by 5 s in vacuum.", "method": {"slab": "The slab was cut from the crystal at rev-vdW-DF2's lattice (a = 5.556, b = 3.295, c = 6.265 Å), and is 7.4 Å thick, with its lowest 50% of atoms held and Si outermost. In rev-vdW-DF2 it had the lowest surface energy, by only 1 to 3%, of 38 endings of 9 low-index faces that aren't polar, each in its smallest cell, at chemical potentials midway between those of the film's equilibria with its two neighbouring solids.", "dft": "Plane-wave PAW DFT in our DFT code. Each adsorbed fragment and each step was calculated alone on a slab about 11 to 14 Å wide. Learned potentials proposed poses and paths, and rev-vdW-DF2 gave the structures and the adsorbates' harmonic vibrations. r²SCAN+rVV10, optB88-vdW and RPBE are single points on those. optB88-vdW is close kin to rev-vdW-DF2, so their agreement shows little. RPBE has no dispersion, and can leave a molecule unbound on those structures, which acts as a false barrier to its landing, so its kinetics means little for bulky precursors.", "network": "The steps were listed by rule: the loss of each ligand, the scissions of small fragments, chosen transfers of H and of ligands, and the ways to volatile products. A step outside that list may be faster. A metal complex or silane that any of our cycles doses is taken only in the pose in which it lands, even where a step makes it on the face. Some have a form that is lower by 0.2 to about 2 eV, so such a step can be far too slow. A larger ligand breaks down only by the one or two routes that a rough search with the learned potential PET-MAD found easiest, and takes H in one order. That choice matters: for one Ru precursor, adding other cycles' carbon fragments cut the growth 7 to 600 times, and the precursor's own deposition thousands of times.", "rates": "Harmonic transition-state theory, on the adsorbates' own modes less a saddle's lowest, with those under 50 cm⁻¹ raised to that, and ideal gases with their full entropy. There's no tunnelling, and equivalent paths count once. Diffusion and a molecule's landing in its adsorbed state are assumed to have no barrier. An atom joins or leaves a solid, with no barrier, as a bare adatom. On a flat face a lone one usually lies well above the solid, so the last ligand may leave more easily at a real step or island. A metal atom can also do so with one of the face's O, as at a kink, and in a further run with one halogen. Either can give etching, which may or may not be real. Where DFT's layers of a compound film's own elements, or of Al or Zn, gather into islands, atoms also pass straight between those and the solids, which can speed etching as well as growth, though a step's values are a lone adatom's. Other atoms first have to leave theirs.", "simulation": "Our own mean-field rate equations, with 15 sites a nm² and nothing fitted to measurements, ran from the clean face for up to 100 cycles. Residues can go on building up for thousands, so even a growth that isn't marked as still changing may later fall, or stop. By-products never return, one with a metal, Si or B but no C or H leaves no faster than its vapour pressure in that functional allows (where it isn't also a reactant, and the calculated solids and 100 Pa of O2 can make it up; RPBE's is often many powers of ten above the others', and can give false etching), and the face keeps its structure. In a cycle, residues stay on top and block the face, and a solid that their chemical potentials favour is only noted. The precursor was also run by itself, on the steps that all its cycles on this face share, and once more with its metal's carbides, nitrides, oxides and phosphides free to grow and one atomic layer of the film within reach. Any carbon of its own can also become graphite, with no barrier, in a third such run, and in no other. In those three its own O, and its N except on a nitride, are crowded as its other fragments are. No other solid has a surface of its own, so the model can miss the growth of an oxide that ends a real window. The cycles ended sooner only where they repeated exactly, or were very slow to integrate. Any others are marked as still changing if their deposit varied by over 5% plus 0.005 atoms a nm² in the last 30, unless they swing. A swing's mean can depend on the time steps. The metal and each calculated compound of the film's two elements can grow, with no barrier to nucleation or to mixing, though a bare metal atom reaches a compound only through its pure solid, and one atomic layer of the earlier film can react in each cycle, or in the whole of a reactant's run by itself. Many windows rest on that depth. Si or B that nothing takes up stays adsorbed, so its dose limits itself by assumption. Bare foreign adatoms that are under 1e-20 a site name no solid, unless the face also holds islands of them, or bare carbon chains. A gas whose solids weren't calculated is assumed to have another halide's vapour pressure: IrCl3 takes IrI3's. In rev-vdW-DF2 at 300 °C, 37 pairs of one metal's like chlorides, bromides and iodides, of which at least one was under 100 Pa, differed by a mean 0.8 powers of ten (6% of the free energy of vaporisation), and Mo's and Rh's fluorides by up to 4.", "crowding": "A fragment's binding weakens as in DFT's layers of it, or of one with the same two or more atoms other than H, and steeply beyond the densest, which a small cell can make too sharp for a large ligand. Any other, and NH3, is raised by the layer's spreading pressure times its van der Waals footprint, and if it's volatile by at most its binding. Any attraction in DFT's layers is left out, unless single atoms gather into islands. A gas with a calculated vapour pressure counts as volatile above 1e-4 Pa, a sharp switch that can itself start or stop the growth. Only this cycle's own layers lend their curves, so another cycle on this face may crowd the same fragment differently. A molecule that may lie on top of the layer takes almost no room, so one that evaporates slowly can pile up past a layer. A metal complex's saddle is raised as its reactants are, and any other by the mean of its two sides. There are no hydrogen bonds between unlike species, so NH3 and H2O are hindered too much. In 5678 of our rev-vdW-DF2 calculations of a fragment or a saddle in a layer of another, made after this rule was chosen, the mean rise was 0.52 eV, and 0.80 eV by this rule, whose mean error was 0.50 eV (77% of the rises' mean size). 40% of those layers were of O, CO, Cl or F, and 75% on pure metals. A full layer can jam, since a step's products need their whole size in it, which can give a false lack of growth. Growth can be very sensitive to those sizes: making one residue 7% smaller cut one cycle's a hundredfold, and giving fragments that differ only in H their own sizes, in place of one, moved some onsets by over 200 K, in several functionals alike. The model also assumes that H crowds only H, that bare metal atoms crowd only each other, that a co-reactant's own O, N, halogen, Si, B, Al or Zn species crowd only each other (but for O beside a halide or oxide precursor), and that all the rest crowd each other. In DFT's layers those groups do crowd each other. The assumption stands in for a real layer's defects and for reactions on top of it, so the groups' amounts can add up to more than a real face holds. One further run has a single group. Where a layer was calculated in two cells, and its lone fragment binds more strongly in the wider one than in the narrower, that gain is left out, as is any smaller repulsion."}, "checks_against_measurements": ["This model missed our pass mark against published processes (70% of each outcome right, and temperatures within 50 K, better than guessing their median and 75% in order). So did an earlier version, whose cases guided its changes. It ran at its own doses, on flat faces, and is fitted to no case, but wasn't built blind to any. Growth counted, self-limited or not, at any temperature that the paper tried, unless one foreign solid stayed favoured. The figures are rev-vdW-DF2's. Its new cases are too few for a pass. Of 6 processes that grew the metal, it grew it in 3, but all of those are just old cases with one more dose. In 6 that grew an oxide or a nitride, it grew no metal, but nothing else either. For 7 precursors, its temperatures of decomposition were a mean 219 K from the published ones (42% of the absolute temperature; +162 K with its sign), or 120 K (23%; +40 K) if their carbon can become graphite, against 85 K for guessing their median. Many of the published ones are only upper bounds, and one is disputed. On the old cases, which are no test of the changes, it grew the metal in 19 of the 24 that did (RPBE in 4, and rev-vdW-DF2 in 2 if every adsorbate crowds every other), and wrongly in 3 of the 11 that didn't. It was off by 78 K (16%; +58 K) in 18 lowest reported temperatures of growth, against 47 K for guessing, and by 267 K (50%; +255 K) in 8 of decomposition, or 126 K (24%; +37 K) with graphite, against 86 K. Temperatures outside 50 to 650 °C count as those ends, and without graphite 9 of the 15 precursors didn't decompose below 650 °C. Most of the processes that grew the metal burn the ligands of Ru, Rh or Ir, and none confirms the model's growth from a chloride, or of a silicide or an aluminide.", "Against the tabulated enthalpies of 26 whole reactions of 12 precursors (halides, carbonyls and RuO₄), for each molecule of precursor, the mean absolute error was 1.57 eV (47% of the mean size) in rev-vdW-DF2, 1.59 (47%) in r²SCAN+rVV10, 1.94 (57%) in optB88-vdW and 1.76 (52%) in RPBE. Every one was too far uphill in every method, so the methods' spread doesn't show this error. VASP repeated three of them in all but RPBE, and was a further 0.05 to 0.36 eV uphill (2% to 13% of the error). In rev-vdW-DF2, 93 differences between them of over 0.3 eV (5.1 on average) were 15% off, and 95% had the right sign. So rev-vdW-DF2 missed our pass mark (0.5 eV and 15%). For 3 that burn two precursors' ligands, the mean absolute error was 5.53 eV (8.9% of the mean size) in rev-vdW-DF2, 4.46 (7.1%) in r²SCAN+rVV10, 5.67 (9.1%) in optB88-vdW and 4.88 (7.8%) in RPBE. So rev-vdW-DF2 missed our pass mark (the same).", "Against 15 barriers of small molecules on Ru, Rh, Ir and NiAl, derived from measurements (three are those of functionals that match molecular beams, one of them RPBE), the mean absolute error was 0.41 eV (46% of the mean size) in rev-vdW-DF2, 0.50 (55%) in r²SCAN+rVV10, 0.35 (39%) in optB88-vdW and 0.16 (18%) in RPBE. On average rev-vdW-DF2 put the 7 from the gas 0.56 eV (77%) too low, the 5 splittings on the surface 0.29 eV (31%) too low and the 3 recombinations 0.28 eV (22%) too high. In rev-vdW-DF2, 29 differences between them of over 0.2 eV (0.87 on average) were 58% off, and 86% had the right sign. So rev-vdW-DF2 missed our pass mark (0.2 eV and 25%, with differences under 50% off and 85% right in sign). RPBE met it. Trends between faces are barely tested. No measured case had a halogen, a precursor or a large ligand, or was on Mo or a silicide.", "Against 9 binding energies of H, O and small molecules on Ru, Rh and Ir, derived from measurements, the mean absolute error was 0.33 eV (29% of the mean size) in rev-vdW-DF2, 0.49 (43%) in r²SCAN+rVV10, 0.33 (29%) in optB88-vdW and 0.29 (25%) in RPBE. In rev-vdW-DF2, all of them were too strong. RPBE's error is mostly that of NH₃ and two alkanes, which it binds too weakly or not at all. In rev-vdW-DF2, 7 differences between them of over 0.2 eV (0.61 on average) were 25% off, and 100% had the right sign. So rev-vdW-DF2 missed our pass mark (0.2 eV and 25%, with differences under 50% off and 85% right in sign). Trends between faces are barely tested. No measured case had a halogen, a precursor or a large ligand, or was on Mo or a compound."], "this_network": {"fragments": 82, "steps": {"with a saddle": 108, "with no saddle on their lowest proposed path": 7, "with an estimated top": 6, "dropped, since a fragment of theirs falls apart by itself": 1}, "layers": 17}, "how_steps_are_given": "Each functional's list is the reaction energy and the barrier (electronic, in eV), and log10 of the rate constant per second at 200, 300 and 400 °C. All are for the bare face, and count from reactants that lie apart, so crowding changes them. A rate is the constant times each reactant's coverage, and a landing's is for one site at its dose's pressure. The bonds and the prefactor are rev-vdW-DF2's, and the prefactor goes with the electronic barrier at 300 °C. The lists of fastest steps rank only scissions, chosen transfers and desorption, and not additions or most other reverse steps, which may be faster.", "cycle": {"simulation": "rev-vdW-DF2's at 225 °C", "outcome": "unlimited growth, off the film's composition, with solid C favoured", "its last cycle's balance for each Ir atom, to two figures, without traces but with side reactions, which an endless supply of gas can make huge": "Ir(acac)3(g) + 0.085 Si2Cl6(g) + 4.2 H2(g) → 0.17 Ir3Si(s) + 0.49 Ir(s) + 2.5 CH3CHCH2(g) + 0.38 CH3CHO(g) + 2.4 CH2CO(g) + 0.77 C2H4(g) + 0.47 CO2(g) + 0.51 HCl(g) + 2.3 H2O(g)", "route": "One closed route along that cycle's net flows, for one unit of Ir3Si. Others run beside it, so its net reaction needn't be the balance.", "net": {"reaction": "3 Ir(acac)3(g) + 1/2 Si2Cl6(g) + 15 H2(g) → Ir3Si(s) + 9 CH3CHCH2(g) + 9 CH2CO(g) + 3 HCl(g) + 9 H2O(g)", "electronic energy, and free energy at 200, 300 and 400 °C with each gas at 1 bar, in eV": {"rev-vdW-DF2": [9.14, -2.34, -4.86, -7.3], "r²SCAN+rVV10": [9.85, -1.62, -4.14, -6.58], "optB88-vdW": [10.2, -1.28, -3.8, -6.24], "RPBE": [2.78, -8.69, -11.21, -13.65]}, "agreement": "The functionals agree on the sign at 300 °C, where they differ by up to 7.41 eV, or 123% of its mean size.", "by_other_methods": {"about": "Enthalpy at 298 K, partly from measurement. The gases and the solid's free atoms are in each method, in Gaussians, with rev-vdW-DF2's vibrations. The atoms condense by their elements' measured enthalpies of sublimation (CRC Handbook, 2000), and a compound forms from its elements in rev-vdW-DF2. It has no spin–orbit coupling, whose lowering of a heavy atom would put deposition further downhill. No rate or simulation uses it. Against the tabulated enthalpies of 12 reductions of gaseous halides and oxides by H₂, the mean absolute error was 0.46 eV (20% of the mean size) in ωB97M-V, 0.55 (23%) in ωB97M(2) and 0.35 (15%) in CCSD(T). So ωB97M-V missed our pass mark (0.5 eV and 15%). On the 26 reactions by which the slabs' methods were checked, the mean absolute error was 0.72 eV (21% of the mean size) in ωB97M-V, 0.85 (25%) in ωB97M(2) and 0.32 (9.4%) in CCSD(T). On the 3 that burn ligands, the mean absolute error was 1.68 eV (2.7% of the mean size) in ωB97M-V, 1.68 (2.7%) in ωB97M(2) and 0.32 (2.1%) in CCSD(T) (on the 1 that gave a value). No scored case had Rh or Ir.", "enthalpy_at_25_°C_eV": {"ωB97M-V": 8.12, "ωB97M(2)": 10.29}}}, "doses": [{"dose": "Ir(acac)3", "sum": "3 Ir(acac)3(g) + 18 H* → 3 Ir(s) + 9 CH3CHCH2(g) + 9 CH2CO(g) + 9 OH*", "steps": [{"step": "Ir(acac)3(g) → Ir(acac)3*", "times": "3", "rev-vdW-DF2": [-1.97, 0.0, 3.6, 3.5, 3.5], "r²SCAN+rVV10": [-2.53, 0.0, 3.6, 3.5, 3.5], "optB88-vdW": [-2.11, 0.0, 3.6, 3.5, 3.5], "RPBE": [0.66, 0.66, -12.2, -10.8, -9.9]}, {"step": "Ir(acac)3* → Ir(acac)2* + acac*", "times": "3", "note": "Its top is the highest of several saddles.", "rev-vdW-DF2": [-3.34, 1.18, 0.9, 3.0, 4.5], "r²SCAN+rVV10": [-3.69, 1.1, 1.6, 3.6, 5.0], "optB88-vdW": [-3.14, 1.26, 0.0, 2.2, 3.9], "RPBE": [-2.54, 1.48, -2.3, 0.3, 2.2], "bonds_at_the_saddle": "Ir–O 2.07 Å", "log10_prefactor": 13.3}, {"step": "Ir(acac)2* → Ir(acac)* + acac*", "times": "3", "rev-vdW-DF2": [-0.49, 0.51, 7.5, 8.5, 9.1], "r²SCAN+rVV10": [-0.57, 0.65, 6.0, 7.2, 8.1], "optB88-vdW": [-0.28, 0.46, 8.1, 8.9, 9.5], "RPBE": [-0.07, 0.36, 9.1, 9.8, 10.3], "bonds_at_the_saddle": "Ir–O 3.24 Å", "log10_prefactor": 12.9}, {"step": "Ir(acac)* → Ir(CH3C(O)CHC(CH2)O)* + H*", "times": "3", "rev-vdW-DF2": [-0.06, 0.68, 6.3, 7.2, 8.0], "r²SCAN+rVV10": [-0.29, 0.72, 5.8, 6.9, 7.7], "optB88-vdW": [0.12, 0.72, 5.8, 6.8, 7.6], "RPBE": [0.12, 0.89, 4.0, 5.4, 6.4], "bonds_at_the_saddle": "C–H 1.66 Å", "log10_prefactor": 13.2}, {"step": "Ir(CH3C(O)CHC(CH2)O)* → Ir* + CH3C(O)CHC(CH2)O*", "times": "3", "note": "Its top is the highest of several saddles.", "rev-vdW-DF2": [-0.16, 1.05, 1.8, 3.8, 5.1], "r²SCAN+rVV10": [-0.19, 1.36, -1.4, 1.1, 2.9], "optB88-vdW": [-0.05, 0.88, 3.7, 5.3, 6.5], "RPBE": [0.21, 0.85, 3.9, 5.5, 6.6], "bonds_at_the_saddle": "Ir–C 3.05 Å", "log10_prefactor": 13.0}, {"step": "acac* → CH3C(O)CHC(CH2)O* + H*", "times": "6", "rev-vdW-DF2": [-0.31, 0.46, 10.2, 10.8, 11.3], "r²SCAN+rVV10": [-0.55, 0.5, 9.7, 10.5, 11.0], "optB88-vdW": [-0.17, 0.34, 11.4, 11.9, 12.2], "RPBE": [-0.15, 0.2, 12.9, 13.1, 13.1], "bonds_at_the_saddle": "C–H 1.42 Å", "log10_prefactor": 14.9}, {"step": "CH3C(O)CHC(CH2)O* → CH3C(O)CHCCH2* + O*", "times": "9", "rev-vdW-DF2": [1.0, 1.42, -0.4, 2.2, 4.0], "r²SCAN+rVV10": [1.21, 1.6, -2.3, 0.6, 2.7], "optB88-vdW": [0.82, 1.22, 1.7, 4.0, 5.5], "RPBE": [0.71, 1.16, 2.4, 4.5, 6.0], "bonds_at_the_saddle": "C–O 2.47 Å", "log10_prefactor": 14.7}, {"step": "CH3C(O)CHCCH2* → CH2CCH* + CH3CO*", "times": "9", "rev-vdW-DF2": [0.27, 0.84, 3.7, 5.2, 6.2], "r²SCAN+rVV10": [-0.1, 0.66, 5.6, 6.7, 7.5], "optB88-vdW": [0.52, 1.0, 2.0, 3.8, 5.0], "RPBE": [0.41, 1.06, 1.3, 3.2, 4.6], "bonds_at_the_saddle": "C–C 2.19 Å", "log10_prefactor": 12.5}, {"step": "CH3CO* → CH2CO* + H*", "times": "9", "rev-vdW-DF2": [0.3, 1.09, 2.4, 4.2, 5.4], "r²SCAN+rVV10": [0.12, 1.05, 2.8, 4.5, 5.7], "optB88-vdW": [0.44, 1.22, 1.0, 3.0, 4.4], "RPBE": [0.43, 1.28, 0.4, 2.5, 4.0], "bonds_at_the_saddle": "C–H 1.65 Å", "log10_prefactor": 13.7}, {"step": "CH2CCH* + H* → CH3CCH*", "times": "9", "rev-vdW-DF2": [-0.43, 0.55, 7.6, 8.6, 9.2], "r²SCAN+rVV10": [-0.23, 0.81, 4.9, 6.3, 7.3], "optB88-vdW": [-0.62, 0.39, 9.3, 10.0, 10.4], "RPBE": [-0.68, 0.44, 8.8, 9.6, 10.1], "bonds_at_the_saddle": "C–H 1.65 Å", "log10_prefactor": 13.4}, {"step": "CH3CCH* + H* → CH3CHCH*", "times": "9", "rev-vdW-DF2": [-0.09, 0.85, 4.0, 5.6, 6.7], "r²SCAN+rVV10": [0.07, 0.96, 2.8, 4.6, 5.8], "optB88-vdW": [-0.19, 0.87, 3.8, 5.4, 6.5], "RPBE": [-0.23, 0.82, 4.3, 5.8, 6.9], "bonds_at_the_saddle": "C–H 1.62 Å", "log10_prefactor": 13.0}, {"step": "CH3CHCH* + H* → CH3CHCH2*", "times": "9", "rev-vdW-DF2": [-0.19, 0.55, 7.2, 8.2, 8.9], "r²SCAN+rVV10": [-0.04, 0.78, 4.8, 6.2, 7.2], "optB88-vdW": [-0.32, 0.48, 8.0, 8.8, 9.4], "RPBE": [-0.18, 0.59, 6.8, 7.8, 8.6], "bonds_at_the_saddle": "C–H 1.69 Å", "log10_prefactor": 13.0}, {"step": "CH3CHCH2* → CH3CHCH2(g)", "times": "9", "rev-vdW-DF2": [1.16, 1.16, 6.3, 8.3, 9.7], "r²SCAN+rVV10": [1.44, 1.44, 3.3, 5.9, 7.6], "optB88-vdW": [1.09, 1.09, 7.0, 8.9, 10.2], "RPBE": [0.24, 0.24, 13.0, 13.1, 13.1], "log10_prefactor": 18.5}, {"step": "CH2CO* → CH2CO(g)", "times": "9", "rev-vdW-DF2": [2.06, 2.06, -2.6, 1.0, 3.6], "r²SCAN+rVV10": [2.45, 2.45, -6.8, -2.4, 0.6], "optB88-vdW": [1.93, 1.93, -1.2, 2.2, 4.6], "RPBE": [1.24, 1.24, 6.2, 8.3, 9.8], "log10_prefactor": 19.2}, {"step": "H* + O* → OH*", "times": "9", "rev-vdW-DF2": [-1.06, 0.36, 9.6, 10.2, 10.6], "r²SCAN+rVV10": [-1.05, 0.49, 8.3, 9.1, 9.7], "optB88-vdW": [-1.09, 0.38, 9.5, 10.1, 10.5], "RPBE": [-1.2, 0.29, 10.4, 10.9, 11.2], "bonds_at_the_saddle": "O–H 1.57 Å", "log10_prefactor": 13.4}, {"step": "Ir* → Ir(s)", "times": "3", "reaction_energy_eV": {"rev-vdW-DF2": -1.2, "r²SCAN+rVV10": -1.33, "optB88-vdW": -1.1, "RPBE": -1.08}}]}, {"dose": "Si2Cl6", "sum": "3 Ir(s) + 1/2 Si2Cl6(g) → Ir3Si(s) + 3 Cl*", "steps": [{"step": "Si2Cl6(g) → Si2Cl6*", "times": "1/2", "rev-vdW-DF2": [-0.56, 0.0, 4.7, 4.7, 4.6], "r²SCAN+rVV10": [-0.66, 0.0, 4.7, 4.7, 4.6], "optB88-vdW": [-0.72, 0.0, 4.7, 4.7, 4.6], "RPBE": [0.4, 0.4, -4.2, -3.2, -2.4]}, {"step": "Si2Cl6* → SiCl2SiCl3* + Cl*", "times": "1/2", "rev-vdW-DF2": [-1.86, 0.68, 5.2, 6.4, 7.3], "r²SCAN+rVV10": [-2.12, 0.74, 4.5, 5.9, 6.8], "optB88-vdW": [-1.63, 0.72, 4.8, 6.1, 7.0], "RPBE": [-1.2, 1.11, 0.7, 2.7, 4.1], "bonds_at_the_saddle": "Si–Cl 2.25 Å", "log10_prefactor": 12.4}, {"step": "SiCl2SiCl3* → SiCl3* + SiCl2*", "times": "1/2", "rev-vdW-DF2": [-1.36, 0.38, 8.9, 9.6, 10.1], "r²SCAN+rVV10": [-1.53, 0.55, 7.0, 8.1, 8.8], "optB88-vdW": [-1.33, 0.32, 9.5, 10.1, 10.5], "RPBE": [-1.3, 0.44, 8.2, 9.0, 9.6], "bonds_at_the_saddle": "Si–Si 3.53 Å", "log10_prefactor": 12.9}, {"step": "SiCl3* → SiCl2* + Cl*", "times": "1/2", "rev-vdW-DF2": [-0.67, 0.02, 12.5, 12.5, 12.6], "r²SCAN+rVV10": [-0.78, 0.03, 12.4, 12.4, 12.5], "optB88-vdW": [-0.65, 0.02, 12.5, 12.5, 12.5], "RPBE": [-0.75, 0.05, 12.1, 12.2, 12.3], "bonds_at_the_saddle": "Cl–Si 2.49 Å", "log10_prefactor": 12.7}, {"step": "SiCl2* → SiCl* + Cl*", "rev-vdW-DF2": [-0.03, 0.36, 9.1, 9.8, 10.2], "r²SCAN+rVV10": [-0.03, 0.39, 8.7, 9.4, 10.0], "optB88-vdW": [0.01, 0.38, 8.9, 9.6, 10.1], "RPBE": [-0.24, 0.28, 9.9, 10.4, 10.8], "bonds_at_the_saddle": "Si–Cl 3.60 Å", "log10_prefactor": 12.9}, {"step": "SiCl* → Cl* + Si*", "rev-vdW-DF2": [-0.21, 0.41, 8.2, 9.0, 9.5], "r²SCAN+rVV10": [-0.24, 0.5, 7.3, 8.2, 8.8], "optB88-vdW": [-0.2, 0.36, 8.8, 9.5, 9.9], "RPBE": [-0.13, 0.58, 6.4, 7.5, 8.2], "bonds_at_the_saddle": "Si–Cl 2.14 Å", "log10_prefactor": 12.6}, {"step": "3 Ir(s) + Si* → Ir3Si(s)", "reaction_energy_eV": {"rev-vdW-DF2": -0.91, "r²SCAN+rVV10": -1.09, "optB88-vdW": -0.86, "RPBE": -0.95}}]}, {"dose": "H2", "sum": "15 H2(g) + 3 Cl* + 9 OH* → 3 HCl(g) + 9 H2O(g) + 18 H*", "steps": [{"step": "H2(g) → H2*", "times": "15", "rev-vdW-DF2": [-0.06, 0.0, 5.8, 5.7, 5.7], "r²SCAN+rVV10": [-0.07, 0.0, 5.8, 5.7, 5.7], "optB88-vdW": [-0.07, 0.0, 5.8, 5.7, 5.7], "RPBE": [0.02, 0.02, 5.8, 5.7, 5.7]}, {"step": "H2* → 2 H*", "times": "15", "rev-vdW-DF2": [-0.66, 0.42, 6.4, 7.2, 7.7], "r²SCAN+rVV10": [-0.99, 0.4, 6.6, 7.3, 7.8], "optB88-vdW": [-0.51, 0.43, 6.4, 7.1, 7.7], "RPBE": [-0.48, 0.53, 5.3, 6.2, 6.9], "bonds_at_the_saddle": "H–H 0.79 Å", "log10_prefactor": 10.9}, {"step": "Cl* + H* → HCl*", "times": "3", "rev-vdW-DF2": [1.39, 1.47, -1.6, 1.0, 2.8], "r²SCAN+rVV10": [1.67, 1.75, -4.6, -1.4, 0.7], "optB88-vdW": [1.33, 1.43, -1.2, 1.3, 3.1], "RPBE": [1.32, 1.55, -2.4, 0.3, 2.2], "bonds_at_the_saddle": "Cl–H 1.55 Å", "log10_prefactor": 13.9}, {"step": "HCl* → HCl(g)", "times": "3", "rev-vdW-DF2": [0.34, 0.34, 10.9, 11.4, 11.7], "r²SCAN+rVV10": [0.39, 0.39, 10.3, 10.9, 11.4], "optB88-vdW": [0.36, 0.36, 10.6, 11.2, 11.6], "RPBE": [0.0, 0.0, 13.0, 13.1, 13.1], "log10_prefactor": 14.4}, {"step": "OH* + H* → H2O*", "times": "9", "rev-vdW-DF2": [0.89, 1.1, 1.2, 3.2, 4.6], "r²SCAN+rVV10": [1.04, 1.25, -0.4, 1.9, 3.5], "optB88-vdW": [0.91, 1.16, 0.6, 2.6, 4.1], "RPBE": [0.87, 1.15, 0.7, 2.7, 4.2], "bonds_at_the_saddle": "O–H 1.22 Å", "log10_prefactor": 12.8}, {"step": "H2O* → H2O(g)", "times": "9", "rev-vdW-DF2": [0.73, 0.73, 8.5, 9.6, 10.4], "r²SCAN+rVV10": [0.92, 0.92, 6.5, 8.0, 9.0], "optB88-vdW": [0.68, 0.68, 9.0, 10.1, 10.8], "RPBE": [0.33, 0.33, 12.7, 13.1, 13.1], "log10_prefactor": 16.0}]}]}, "competing_reactions": {"fastest_steps_of_each_reactant_and_ligand": {"Ir(acac)3*": [{"step": "Ir(acac)3* → Ir(acac)3(g)", "rev-vdW-DF2": [1.97, 1.97, 0.7, 4.3, 6.8], "r²SCAN+rVV10": [2.53, 2.53, -5.3, -0.7, 2.6], "optB88-vdW": [2.11, 2.11, -0.8, 3.0, 5.7], "RPBE": [-0.66, 0.0, 13.0, 13.1, 13.1], "log10_prefactor": 21.6}, {"step": "Ir(acac)3* → Ir(acac)2* + acac*", "values": "as above"}, {"step": "Ir(acac)3* → Ir(CH3C(O)CHC(CH2)O)(acac)2* + H*", "rev-vdW-DF2": [-1.94, 1.17, 1.0, 2.9, 4.2], "r²SCAN+rVV10": [-2.24, 1.07, 2.1, 3.8, 5.0], "optB88-vdW": [-1.95, 1.31, -0.5, 1.6, 3.1], "RPBE": [-1.21, 1.58, -3.4, -0.7, 1.1], "bonds_at_the_saddle": "C–H 1.83 Å", "log10_prefactor": 13.2}], "Si2Cl6*": [{"step": "Si2Cl6* → Si2Cl6(g)", "rev-vdW-DF2": [0.56, 0.56, 11.6, 12.4, 13.0], "r²SCAN+rVV10": [0.66, 0.66, 10.5, 11.5, 12.2], "optB88-vdW": [0.72, 0.72, 9.9, 11.0, 11.8], "RPBE": [-0.4, 0.0, 13.0, 13.1, 13.1], "log10_prefactor": 17.3}, {"step": "Si2Cl6* → SiCl2SiCl3* + Cl*", "values": "as above"}, {"step": "Si2Cl6* → 2 SiCl3*", "note": "Its top isn't a converged saddle, but is held where a learned potential's was.", "rev-vdW-DF2": [-2.55, 4.4, 5.8, 6.8], "r²SCAN+rVV10": [-2.87, 0.82, 3.8, 5.3, 6.4], "optB88-vdW": [-2.31, 0.82, 3.8, 5.3, 6.4], "RPBE": [-1.76, 1.14, 0.4, 2.5, 4.0], "log10_prefactor": 12.6}], "H2*": [{"step": "H2* → H2(g)", "rev-vdW-DF2": [0.06, 0.06, 11.8, 11.7, 11.6], "r²SCAN+rVV10": [0.07, 0.07, 11.6, 11.6, 11.5], "optB88-vdW": [0.07, 0.07, 11.7, 11.6, 11.6], "RPBE": [-0.02, 0.0, 12.6, 12.4, 12.2], "log10_prefactor": 12.2}, {"step": "H2* → 2 H*", "values": "as above"}], "acac*": [{"step": "acac* → CH3C(O)CHC(CH2)O* + H*", "values": "as above"}]}, "the_precursor_alone": {"about": "One dose and purge of the precursor on the clean face at 400 °C, in rev-vdW-DF2's simulation.", "gases_given_off_less_taken_up_per_nm2": {"CH2CO(g)": 180, "C2H4(g)": 160, "Ir(acac)3(g)": -60, "CO(g)": 59, "CO2(g)": 58, "H2(g)": 27, "CH3CHCH2(g)": 22}, "left_on_each_nm2": {"OH*": 0.7, "O*": 0.21}, "one_of_its_routes": "Ir(acac)3(g) → Ir(s) + 3/2 CH3CHCH2(g) + 3 CH2CO(g) + 3/2 C2H4(g) + 3/2 CO2(g)", "steps": [{"step": "Ir(acac)3(g) → Ir(acac)3*", "values": "as above"}, {"step": "Ir(acac)3* → Ir(acac)2* + acac*", "values": "as above"}, {"step": "Ir(acac)2* → Ir(acac)* + acac*", "values": "as above"}, {"step": "Ir(acac)* → Ir(CH3C(O)CHC(CH2)O)* + H*", "values": "as above"}, {"step": "Ir(CH3C(O)CHC(CH2)O)* → Ir* + CH3C(O)CHC(CH2)O*", "values": "as above"}, {"step": "acac* → CH3C(O)CHC(CH2)O* + H*", "times": "2", "values": "as above"}, {"step": "CH3C(O)CHC(CH2)O* → CH3C(O)CHCCH2* + O*", "times": "3", "values": "as above"}, {"step": "CH3C(O)CHCCH2* → CH2CCH* + CH3CO*", "times": "3", "values": "as above"}, {"step": "CH2CCH* → CHC* + CH2*", "times": "3/2", "rev-vdW-DF2": [0.44, 1.39, -0.7, 1.8, 3.5], "r²SCAN+rVV10": [0.36, 1.69, -3.9, -0.8, 1.3], "optB88-vdW": [0.43, 1.28, 0.4, 2.7, 4.3], "RPBE": [0.4, 1.31, 0.1, 2.5, 4.1], "bonds_at_the_saddle": "C–C 1.93 Å", "log10_prefactor": 14.0}, {"step": "CH3CO* → CH2CO* + H*", "times": "3", "values": "as above"}, {"step": "CH2CO* → CH2CO(g)", "times": "3", "values": "as above"}, {"step": "CH2* → CH* + H*", "times": "3/2", "rev-vdW-DF2": [0.76, 1.2, 1.6, 3.6, 5.0], "r²SCAN+rVV10": [0.79, 1.27, 0.8, 3.0, 4.5], "optB88-vdW": [0.79, 1.28, 0.7, 2.9, 4.5], "RPBE": [0.85, 1.28, 0.8, 2.9, 4.5], "bonds_at_the_saddle": "C–H 1.63 Å", "log10_prefactor": 14.2}, {"step": "CH* + O* → HCO*", "times": "3/2", "rev-vdW-DF2": [-1.03, 0.23, 10.5, 11.0, 11.3], "r²SCAN+rVV10": [-1.06, 0.4, 8.7, 9.5, 10.0], "optB88-vdW": [-0.99, 0.16, 11.3, 11.6, 11.8], "RPBE": [-1.14, 0.09, 12.1, 12.2, 12.4], "bonds_at_the_saddle": "C–O 2.22 Å", "log10_prefactor": 13.0}, {"step": "HCO* → CO* + H*", "times": "3/2", "rev-vdW-DF2": [-0.1, 0.98, 4.3, 6.0, 7.2], "r²SCAN+rVV10": [-0.1, 1.13, 2.8, 4.7, 6.1], "optB88-vdW": [-0.07, 0.97, 4.5, 6.1, 7.3], "RPBE": [-0.16, 0.89, 5.3, 6.8, 7.9], "bonds_at_the_saddle": "C–H 1.30 Å", "log10_prefactor": 14.6}, {"step": "CH2CCH* + H* → CH3CCH*", "times": "3/2", "values": "as above"}, {"step": "CH3CCH* + H* → CH3CHCH*", "times": "3/2", "values": "as above"}, {"step": "CH3CHCH* + H* → CH3CHCH2*", "times": "3/2", "values": "as above"}, {"step": "CH3CHCH2* → CH3CHCH2(g)", "times": "3/2", "values": "as above"}, {"step": "CHC* + H* → C2H2*", "times": "3/2", "rev-vdW-DF2": [-0.57, 0.7, 6.2, 7.4, 8.3], "r²SCAN+rVV10": [-0.43, 1.04, 2.6, 4.5, 5.8], "optB88-vdW": [-0.71, 0.57, 7.6, 8.6, 9.3], "RPBE": [-0.63, 0.61, 7.2, 8.3, 9.0], "bonds_at_the_saddle": "C–H 1.62 Å", "log10_prefactor": 13.6}, {"step": "C2H2* + H* → CH2CH*", "times": "3/2", "rev-vdW-DF2": [-0.19, 0.86, 4.1, 5.6, 6.7], "r²SCAN+rVV10": [-0.09, 0.92, 3.4, 5.1, 6.3], "optB88-vdW": [-0.23, 0.95, 3.1, 4.8, 6.0], "RPBE": [-0.33, 0.84, 4.2, 5.7, 6.8], "bonds_at_the_saddle": "C–H 1.60 Å", "log10_prefactor": 13.2}, {"step": "CH2CH* + H* → C2H4*", "times": "3/2", "rev-vdW-DF2": [-0.15, 0.56, 7.1, 8.2, 8.9], "r²SCAN+rVV10": [0.01, 0.8, 4.6, 6.1, 7.1], "optB88-vdW": [-0.28, 0.49, 7.9, 8.8, 9.4], "RPBE": [-0.21, 0.56, 7.1, 8.2, 8.9], "bonds_at_the_saddle": "C–H 1.67 Å", "log10_prefactor": 13.1}, {"step": "C2H4* → C2H4(g)", "times": "3/2", "rev-vdW-DF2": [1.16, 1.16, 5.3, 7.4, 8.8], "r²SCAN+rVV10": [1.43, 1.43, 2.4, 5.0, 6.7], "optB88-vdW": [1.08, 1.08, 6.2, 8.1, 9.4], "RPBE": [0.47, 0.47, 12.7, 13.1, 13.1], "log10_prefactor": 17.6}, {"step": "CO* + O* → CO2*", "times": "3/2", "rev-vdW-DF2": [-0.41, 0.23, 10.5, 10.9, 11.2], "r²SCAN+rVV10": [-0.5, 0.22, 10.5, 10.9, 11.3], "optB88-vdW": [-0.34, 0.21, 10.6, 11.1, 11.3], "RPBE": [-0.39, 0.19, 10.9, 11.3, 11.5], "bonds_at_the_saddle": "C–O 2.06 Å", "log10_prefactor": 12.9}, {"step": "CO2* → CO2(g)", "times": "3/2", "rev-vdW-DF2": [0.97, 0.97, 6.3, 8.0, 9.2], "r²SCAN+rVV10": [1.22, 1.22, 3.6, 5.8, 7.3], "optB88-vdW": [0.95, 0.95, 6.6, 8.2, 9.4], "RPBE": [0.3, 0.3, 13.0, 13.1, 13.1], "log10_prefactor": 16.6}, {"step": "Ir* → Ir(s)", "values": "as above"}]}, "by_thermodynamics": {"about": "Each reactant's most favourable overall reaction by itself or with the film, whatever its rate, among the calculated solids and this network's gases, by rev-vdW-DF2's free energy at 300 °C.", "Ir(acac)3": {"reaction": "5 IrSi(s) + Ir(acac)3(g) → 2 Ir3Si(s) + 3 SiO2(s) + 39/4 C(s) + 21/4 CH4(g)", "electronic energy, and free energy at 200, 300 and 400 °C with each gas at 1 bar, in eV": {"rev-vdW-DF2": [-15.49, -17.62, -17.99, -18.34], "r²SCAN+rVV10": [-16.54, -18.67, -19.04, -19.38], "optB88-vdW": [-16.14, -18.26, -18.63, -18.98], "RPBE": [-13.31, -15.44, -15.81, -16.16]}, "agreement": "The functionals agree on the sign at 300 °C, where they differ by up to 3.23 eV, or 18% of its mean size."}, "Si2Cl6": {"reaction": "2 IrSi(s) + Si2Cl6(g) → 1/2 Ir4Si5(s) + 3/2 SiCl4(g)", "electronic energy, and free energy at 200, 300 and 400 °C with each gas at 1 bar, in eV": {"rev-vdW-DF2": [-0.34, -0.56, -0.59, -0.63], "r²SCAN+rVV10": [-0.44, -0.66, -0.7, -0.73], "optB88-vdW": [-0.28, -0.49, -0.53, -0.57], "RPBE": [-0.38, -0.59, -0.63, -0.67]}, "agreement": "The functionals agree on the sign at 300 °C, where they differ by up to 0.17 eV, or 28% of its mean size."}, "H2": "none"}, "decomposition_in_the_gas": {"method": "Single points in Gaussian bases in our DFT code, on PBE0-D3(BJ) structures, for the single steps that a search with the learned potential OrbMol-v2 found likeliest. Saddles have transition-state theory's rates, and bonds that break without one a ceiling, from rejoining at every collision. The rates are for 10 Pa of the vapour in 100 Pa of N2, and are forward ones alone, so less is lost where the products rejoin. Surfaces, chains and routes of several steps aren't counted, and can be far faster. Against 5 measured rates of silanes' and aluminium alkyls' eliminations at high pressure, the rates were off by a mean factor of 18.1 in ωB97M-V, 19.8 in PBE0-D3(BJ) and 86.0 in r²SCAN-D4. As free-energy barriers, in ωB97M-V, 8 differences between them of over 0.2 eV (0.68 on average) were 29% off, and 100% had the right sign. So ωB97M-V missed our pass mark (tenfold, with differences under 50% off and 85% right in sign). No transition metal's rate was checked, nor the slowing at low pressure. These rates aren't in the simulation.", "Ir(acac)3": {"fastest_at_400_°C": "Ir(acac)3 → Ir(acac)2 + acac", "log10 of a ceiling on the calculated channels' forward rate per second at 200, 300 and 400 °C": {"ωB97M-V": [-12.3, -6.2, -2.0], "PBE0-D3(BJ)": [-11.5, -5.6, -1.4], "r²SCAN-D4": [-12.6, -6.5, -2.2], "ωB97M(2)": [-14.3, -7.9, -3.4]}}, "Si2Cl6": {"fastest_at_400_°C": "Si2Cl6 → SiCl4 + SiCl2", "log10 of the calculated channels' forward rate per second at 200, 300 and 400 °C": {"ωB97M-V": [-7.2, -3.5, -1.0], "PBE0-D3(BJ)": [-7.7, -3.9, -1.3], "r²SCAN-D4": [-7.7, -4.0, -1.3], "ωB97M(2)": [-8.3, -4.4, -1.7], "CCSD(T)": [-8.8, -4.8, -2.1]}}, "H2": {"fastest_at_400_°C": "H2 → 2 H", "log10 of a ceiling on the calculated channels' forward rate per second at 200, 300 and 400 °C": {"ωB97M-V": [-39.8, -31.6, -25.8], "PBE0-D3(BJ)": [-38.0, -30.1, -24.5], "r²SCAN-D4": [-39.4, -31.3, -25.6], "ωB97M(2)": [-39.8, -31.6, -25.8], "CCSD(T)": [-40.2, -31.9, -26.1]}}}}, "simulated_growth": {"about": "Simulated every 25 °C. Growth is the metal's atoms a nm² in the last cycle, and counts from 0.15. It's unlimited, as in chemical vapour deposition, if it's over 30 or if a dose of the precursor by itself still deposits over a quarter as much after 200 to 1,900 s of it, on the shared steps, which lack any traps or routes that this cycle's add. That deposit may then still be changing, by tenfold or more. What one reactant deposits otherwise is named at about that share, and etching is a net loss of the metal. Such rates assume an endless supply of gas. Self-limited growth needn't be saturated, since the cycle may clear the residues that stop a reactant by itself. A window is where growth is self-limited, the metal's share of the deposit is within 9 at.% of the film's, the precursor doesn't go on depositing with its residues, and no foreign solid is named. One is named only if it's favoured at the end of every dose (in unlimited growth, of the precursor's), among the elements and the incomplete set of compounds, nearly all binary, that were calculated. The face also has to hold over one atom a nm² of each of its foreign elements, even if only in whole ligands, so a solid may be favoured within a window too. Of several, the one that gains most for each of its atoms is named, though another may be more stable. Wherever growth passed those tests as self-limited, up to five cycles were also run with the precursor's dose 100 times as long, and likewise with that of any co-reactant with Al or Zn. The precursor's part of a deposit is its metal, and that co-reactant's is all the rest. Unless that part was then under 4.5 atoms a nm², or under 7.5 times the usual growth, whole runs followed with the dose 10 and 100 times as long, and one that swings gives its mean. A rise from one length to the next is steep if each usual dose's length adds over 0.15 atoms a nm², and over a quarter of the usual growth. Growth doesn't count as self-limited where that part passes 45 atoms a nm² (80 for the precursor on a metal, with a co-reactant of Si or B, or with one of Al or Zn where the precursor alone deposits under 0.15) with or after a steep rise, even if it then levels off. Where the hundredfold dose gave under 45, but over 13.5 and over 22.5 times the usual growth, a dose 1,000 times as long was run too, which counts only if its own rise is steep. All those runs start from the clean face, which a longer dose can poison sooner, so a rise can be missed. The amounts are given up to 400 °C, and not for the further runs. All four functionals put every checked deposition from a halide, a carbonyl or RuO4 too far uphill, by about half of its enthalpy's mean size, so a lack of growth, or etching, may be false even where they agree.", "doubt": "Any metal from the precursor by itself grows at this compound face's rates, though it would soon cover the face, so such growth may be false. The precursor's carbon has no sink in the model's main runs, so any that stays shuts the face, and limits the growth by assumption. A lack of deposition by the precursor alone, or a window's upper end, is therefore no sign that it's stable. In the other limit, if its carbon can also become graphite with no barrier, which may be too easy, the precursor alone first goes on depositing at 250 °C in rev-vdW-DF2. Only bare C atoms and chains become graphite, so any other fragments can jam the face, and delay that by over 100 K.", "rev-vdW-DF2": {"outcomes": {"50 to 200 °C": "no growth of IrSi, with solid SiO2 favoured", "225 to 375 °C": "unlimited growth, off the film's composition, with solid C favoured", "400 to 425 °C": "unlimited growth, off the film's composition, with solid SiO2 favoured", "450 to 650 °C": "unlimited growth, off the film's composition"}, "°C": [100, 150, 200, 250, 300, 350, 400], "Ir in a cycle": [0, 0.0089, 0.059, 0.81, 4.0, 18, 60], "Si in a cycle": [0, 0, 0.011, 0.087, 0.46, 0.99, 1.1], "Ir from the precursor alone, with no sink for its carbon": [0, 0, 0.0079, 0.45, 3.4, 15, 60], "Ir from the precursor alone, if its residues can form solids, and its carbon graphite, with no barrier": [0, 0, 0.0079, 0.45, 3.4, 15, 60], "C left in broken ligands by its first dose": [1.5, 9.4, 8.7, 3.3, 0.072, 0, 0], "at_200_°C_where_the_cycles_give_no_growth": {"left_on_each_nm2": {"OH*": 4.4, "Cl*": 3.1, "H*": 3.1, "CH3CO*": 0.23}, "most_limiting_step": "H2O* → H2O(g), in the dose and purge of H2. Its barrier on the bare face is 0.73 eV. Made ten times faster both ways, it raises the growth a few cycles later from 0.059 to 0.26, the most of 27 tried that pile up no residue. Over the last 20 of 200 more cycles the mean growth is 0.27 with that haste, and 0.059 without."}}, "r²SCAN+rVV10": {"outcomes": {"50 to 275 °C": "no growth of IrSi, with solid SiO2 favoured", "300 to 650 °C": "unlimited growth, off the film's composition, with solid C favoured"}, "°C": [100, 150, 200, 250, 300, 350, 400], "Ir in a cycle": [0, 0, 0.017, 0.033, 0.25, 1.2, 5.5], "Si in a cycle": [0, 0, 0, 0.015, 0.1, 0.42, 0.91], "Ir from the precursor alone, with no sink for its carbon": [0, 0, 0, 0, 0.099, 0.73, 4.5], "Ir from the precursor alone, if its residues can form solids, and its carbon graphite, with no barrier": [0, 0, 0, 0, 0.098, 0.7, 4.3], "C left in broken ligands by its first dose": [8.0, 12, 12, 9.3, 6.0, 2.5, 0.87], "at_275_°C_where_the_cycles_give_no_growth": {"left_on_each_nm2": {"H*": 5.2, "OH*": 4.8, "Cl*": 2.9}, "most_limiting_step": "H2O* → H2O(g), in the dose and purge of H2. Its barrier on the bare face is 0.92 eV. Made ten times faster both ways, it raises the growth a few cycles later from 0.068 to 0.39, the most of 32 tried that pile up no residue. Over the last 20 of 200 more cycles the mean growth is 0.39 with that haste, and 0.068 without."}}, "optB88-vdW": {"outcomes": {"50 °C": "no growth of IrSi", "75 to 225 °C": "no growth of IrSi, with solid SiO2 favoured", "250 to 275 °C": "self-limited growth, off the film's composition, with solid SiO2 favoured", "300 to 350 °C": "self-limited growth, off the film's composition", "375 to 525 °C": "unlimited growth, off the film's composition, with solid SiO2 favoured", "550 to 650 °C": "unlimited growth, off the film's composition"}, "°C": [100, 150, 200, 250, 300, 350, 400], "Ir in a cycle": [0, 0, 0.014, 0.43, 1.8, 3.0, 6.6], "Si in a cycle": [0, 0, 0.013, 0.14, 0.69, 1.5, 1.8], "Ir from the precursor alone, with no sink for its carbon": [0, 0, 0, 0, 0.026, 0.52, 4.7], "Ir from the precursor alone, if its residues can form solids, and its carbon graphite, with no barrier": [0, 0, 0, 0, 0.026, 0.52, 4.7], "atoms a nm² in a cycle with longer doses of Ir(acac)3": {"350 °C": {"times as long": [1, 10, 100], "Ir": [3.0, 5.7, 33], "Si": [1.5, 1.5, 1.6]}}, "C left in broken ligands by its first dose": [0.054, 2.4, 10, 6.3, 0, 0, 0], "at_225_°C_where_the_cycles_give_no_growth": {"left_on_each_nm2": {"Cl*": 4.9, "OH*": 4.1, "CH3*": 0.41, "H*": 0.17}, "most_limiting_step": "H2O* → H2O(g), in the dose and purge of H2. Its barrier on the bare face is 0.68 eV. Made ten times faster both ways, it raises the growth a few cycles later from 0.1 to 0.36, the most of 35 tried that pile up no residue. Over the last 20 of 200 more cycles the mean growth is 0.36 with that haste, and 0.1 without."}}, "RPBE": {"outcomes": {"50 to 650 °C": "no growth of IrSi"}, "°C": [100, 150, 200, 250, 300, 350, 400], "Ir in a cycle": [0, 0, 0, 0, 0, 0, 0], "Si in a cycle": [0, 0, 0, 0, 0, 0, 0], "Ir from the precursor alone, with no sink for its carbon": [0, 0, 0, 0, 0, 0, 0], "Ir from the precursor alone, if its residues can form solids, and its carbon graphite, with no barrier": [0, 0, 0, 0, 0, 0, 0], "C left in broken ligands by its first dose": [0, 0, 0, 0, 0, 0, 0], "at_400_°C_where_the_cycles_give_no_growth": {"left_on_each_nm2": {}}}, "rev-vdW-DF2, if every adsorbate crowds every other": {"50 to 75 °C": "no growth of IrSi", "100 °C": "no growth of IrSi, with solid SiO2 favoured", "125 °C": "no growth of IrSi", "150 °C": "no growth of IrSi, with solid SiO2 favoured", "175 °C": "no growth of IrSi", "200 to 225 °C": "self-limited growth, off the film's composition", "250 to 325 °C": "unlimited growth, off the film's composition, with solid C favoured", "350 °C": "unlimited growth, off the film's composition, with solid SiO2 favoured", "375 °C": "unlimited growth, off the film's composition, with solid C favoured", "400 to 425 °C": "unlimited growth, off the film's composition, with solid SiO2 favoured", "450 to 650 °C": "unlimited growth, off the film's composition"}, "rev-vdW-DF2, if a metal atom can join or leave the film with one halogen, as at a kink": {"50 to 200 °C": "no growth of IrSi, with solid SiO2 favoured", "225 to 375 °C": "unlimited growth, off the film's composition, with solid C favoured", "400 to 425 °C": "unlimited growth, off the film's composition, with solid SiO2 favoured", "450 to 650 °C": "unlimited growth, off the film's composition"}}, "one_simulated_cycle": {"about": "Cycle 100 of rev-vdW-DF2's simulation at 225 °C, on each nm². Only the largest amounts are given.", "doses": [{"dose": "Ir(acac)3", "gases_given_off_less_taken_up": {"CH3CHCH2(g)": 0.39, "CH2CO(g)": 0.35, "Ir(acac)3(g)": -0.2, "H2(g)": 0.077, "C2H4(g)": 0.026, "H2O(g)": 0.013, "CO2(g)": 0.0072}, "left_after_its_purge": {"OH*": 4.2, "Cl*": 2.8, "CH3C(O)CHC(CH2)O*": 0.19, "CH2CO*": 0.11, "H*": 0.072, "CH3*": 0.051}, "change_in_solids": {"Ir(s)": 0.2}}, {"dose": "Si2Cl6", "gases_given_off_less_taken_up": {"CH2CO(g)": 0.11, "C2H4(g)": 0.11, "CO2(g)": 0.087, "CH3CHCH2(g)": 0.02, "Si2Cl6(g)": -0.017}, "left_after_its_purge": {"OH*": 4.2, "Cl*": 2.9, "CH3C(O)CHC(CH2)O*": 0.083, "CH2CO*": 0.074}, "change_in_solids": {"Ir(s)": -0.1, "Ir3Si(s)": 0.034}}, {"dose": "H2", "gases_given_off_less_taken_up": {"H2(g)": -0.93, "H2O(g)": 0.45, "HCl(g)": 0.1, "CH3CHCH2(g)": 0.094, "CH3CHO(g)": 0.073, "C2H4(g)": 0.022, "CH2CO(g)": 0.0086}, "left_after_its_purge": {"OH*": 3.8, "Cl*": 2.8, "H*": 0.83}, "change_in_solids": {}}]}, "simulated_window_up_to_400_°C": {"rev-vdW-DF2": "none", "r²SCAN+rVV10": "none", "optB88-vdW": "none", "RPBE": "none", "agreement": "No functional has one.", "rev-vdW-DF2, if every adsorbate crowds every other": "none", "rev-vdW-DF2, if a metal atom can join or leave the film with one halogen, as at a kink": "none", "self-limited growth, without the window's other conditions": {"rev-vdW-DF2": "none", "r²SCAN+rVV10": "none", "optB88-vdW": "250 to 350 °C", "RPBE": "none"}}}